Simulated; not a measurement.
{"formula": "V3Pd", "space_group": "Pm-3n", "property": "surface energy and work function", "of": {"face": "(1 1 0)", "terminations": ["Pd, with V at 0.85 Å beneath it as cut", "V, with V at 0.84 Å and V at 1.69 Å beneath it as cut"]}, "method": {"name": "r²SCAN on a slab", "program": "dft"}, "notes": ["The cut breaks 36.8 V–Pd (2.68 to 2.69 Å) and 30.7 V–V (2.40 to 2.95 Å) bonds per nm², for the two new faces together.", "The slab's two sides differ, so its energy and stress are their means, and any pair of numbers is in the order of the terminations.", "The slab is bare and stoichiometric. A learned potential (PET-OMat) chose its cut and starting positions, from which r²SCAN relaxed it, with its middle held.", "The remaining notes are on the crystal's structure and ground state.", "r²SCAN can give a metal moments that are too large, or that the real one lacks, and can choose the wrong order."], "caution": "Some of these results are doubtful; see the notes after them.", "structure": {"cell": {"a": 4.799}, "sites": [["V", "6c", 0.25, 0, 0.5], ["Pd", "2a", 0, 0, 0]], "relaxed_in": "r²SCAN", "starting_structure": "a measured one from the Crystallography Open Database", "slab": {"atoms": 32, "thickness_A": 13.6, "surface_cell": {"a": 4.8, "b": 6.79, "gamma": 90.0}}}, "values": {"mean_surface_energy_J_per_m2": null, "work_function_eV": null}, "ground_state": {"method": "r²SCAN", "program": "dft", "energy_above_hull_meV_per_atom": 4, "magnetic_order": "antiferromagnetic"}, "notes_on_the_results": {"notes": ["The slab, or the cell that it's set against, may not have kept the crystal's state of spins and orbitals. So its figures are unreliable, and none is given as a value.", "The remaining notes are on the crystal's structure and ground state.", "Learned potentials relaxed some other structures of this formula and put them higher, and DFT didn't calculate them, so one may still be lower."], "on_the_method": {"known_error": "None applies, since it gives no value."}}, "run_times": {"this_property": ["The learned potential PET-OMat, first guess at the structure, which DFT may not use (8 atoms): 9 s on 4 vCPUs (Intel Xeon).", "The learned potential PET-OMat, screening and relaxations of candidate slabs, 3 runs (at most 96 atoms): from 48 s (1 face) to 82 s (8 faces) on 16 vCPUs, summing to 3.3 min.", "r²SCAN relaxation in a fixed cell, with its SCF unconverged, 7 runs (spin-polarised, cell with vacuum): from 21 min (32 atoms, 36 k-points) to 4.5 h (64 atoms, 24 k-points) on 16 vCPUs, summing to 15 h.", "r²SCAN relaxation in a fixed cell, 3 runs (spin-polarised, cell with vacuum): from 89 min (24 atoms, 64 k-points, 9 steps) to 2.0 h (32 atoms, 48 k-points, 7 steps) on 32 vCPUs (AMD EPYC), summing to 5.4 h.", "r²SCAN relaxation in a fixed cell, 2 runs (spin-polarised, cell with vacuum): 79 min (32 atoms, 48 k-points, 6 steps) and 2.4 h (48 atoms, 36 k-points, 8 steps) on 16 vCPUs.", "r²SCAN single point, 8 runs (spin-polarised): from 1.8 min (8 atoms, 2,016 k-points) to 65 min (48 atoms, 64 k-points, cell with vacuum) on 16 vCPUs, summing to 2.4 h.", "r²SCAN single point (32 atoms, 96 k-points, spin-polarised, cell with vacuum): 50 min on 32 vCPUs (Intel Xeon).", "r²SCAN relaxation in a fixed cell, out of memory, 2 runs (spin-polarised, cell with vacuum): 4 s (64 atoms, 24 k-points) and 6 s (48 atoms, 32 k-points) on 32 vCPUs (AMD EPYC).", "Together these used 532 vCPU-hours.", "These runs were for 7 cuts of its faces together."]}}